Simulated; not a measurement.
{"formula": "Ca3Co2O6", "space_group": "C2/c", "property": "shifts of the vibrations at Γ with pressure", "method": {"name": "harmonic modes at Γ, from force constants by displacements in r²SCAN+U, in cells with 2% less and more volume, with the shape and atoms relaxed, in the same magnetic order", "program": "The DFT code, with our own scripts for the modes and their slopes", "known_error": "We haven't tested a magnet's slopes against measurement, but in 14 insulators without moments, half of 62 measured slopes, all under 10 cm⁻¹ per GPa, were met within 0.4."}, "notes": ["A Grüneisen parameter is −d ln ν/d ln V, and a slope is that times the frequency over the bulk modulus, both at zero pressure and 0 K.", "In our tests, two codes' Grüneisen parameters differed by up to 0.15 for lines above 170 cm⁻¹, and mostly by up to 0.4 for those from 90 to 150, and none under 90 was compared. For a line near 90 cm⁻¹ that pressure softens fast, they were −5.9 and −4.4.", "Polar modes are taken at their transverse frequencies.", "The cell's angles change too, so the axes' changes needn't add up to the volume's.", "Wavevectors q are in the reciprocal axes of the conventional cell.", "The remaining notes are on the crystal's structure and ground state.", "In our tests on oxides, the gap in r²SCAN with a U missed measured ones by 0.5 eV on average, and was about as often too wide as too narrow.", "r²SCAN+U can choose the wrong magnetic order, or give one to a crystal that really has none.", "With a U, an order of the d orbitals can distort a crystal far more than it really does."], "caution": "Some of these results are doubtful; see the notes after them.", "structure": {"cell": {"a": 8.659, "b": 9.025, "c": 6.297, "beta": 93.5}, "sites": [["Ca", "4e", 0, 0.1214, 0.25], ["Ca", "8f", 0.1809, 0.4363, 0.3822], ["Co", "4c", 0.25, 0.25, 0], ["Co", "4e", 0, 0.7567, 0.25], ["O", "8f", 0.0617, 0.3507, 0.0436], ["O", "8f", 0.1235, 0.085, 0.9117], ["O", "8f", 0.219, 0.3132, 0.7107]], "relaxed_in": "r²SCAN+U (U = 2.3 eV on Co)", "starting_structure": "a calculated one from the Materials Project"}, "values": {"highest_mode_slope_cm-1_per_GPa": 4.4, "highest_mode_gruneisen_parameter": 0.97, "least_gruneisen_parameter_of_modes_from_50_cm-1": -2.2, "modes": [{"frequency_cm-1": 55, "symmetry": "Bg", "allowed_in": "Raman", "gruneisen_parameter": -2.2, "slope_cm-1_per_GPa": -0.9, "kinetic_energy_and_motion": "Co 48%, Ca 34%, O 18%"}, {"frequency_cm-1": 124, "symmetry": "Bu", "allowed_in": "infrared", "gruneisen_parameter": -1.1, "slope_cm-1_per_GPa": -1.0, "kinetic_energy_and_motion": "Co 66%, O 29%"}, {"frequency_cm-1": 150, "symmetry": "Ag", "allowed_in": "Raman", "gruneisen_parameter": 1.4, "slope_cm-1_per_GPa": 1.4, "kinetic_energy_and_motion": "Co 60%, Ca 21%, O 18%"}, {"frequency_cm-1": 168, "symmetry": "Bg", "allowed_in": "Raman", "gruneisen_parameter": 2.3, "slope_cm-1_per_GPa": 2.7, "kinetic_energy_and_motion": "Ca 85%"}, {"frequency_cm-1": 183, "symmetry": "Bg", "allowed_in": "Raman", "gruneisen_parameter": 3.11, "slope_cm-1_per_GPa": 4.0, "kinetic_energy_and_motion": "Ca 71%, O 20%"}, {"frequency_cm-1": 183, "symmetry": "Ag", "allowed_in": "Raman", "gruneisen_parameter": 2.03, "slope_cm-1_per_GPa": 2.6, "kinetic_energy_and_motion": "Ca 96%"}, {"frequency_cm-1": 185, "symmetry": "Bu", "allowed_in": "infrared", "gruneisen_parameter": 2.13, "slope_cm-1_per_GPa": 2.8, "kinetic_energy_and_motion": "Ca 84%"}, {"frequency_cm-1": 187, "symmetry": "Bu", "allowed_in": "infrared", "gruneisen_parameter": 2.11, "slope_cm-1_per_GPa": 2.8, "kinetic_energy_and_motion": "Ca 76%"}, {"frequency_cm-1": 190, "symmetry": "Bu", "allowed_in": "infrared", "gruneisen_parameter": 2.95, "slope_cm-1_per_GPa": 3.9, "kinetic_energy_and_motion": "Ca 73%, Co 24%"}, {"frequency_cm-1": 191, "symmetry": "Au", "allowed_in": "infrared", "gruneisen_parameter": 2.05, "slope_cm-1_per_GPa": 2.7, "kinetic_energy_and_motion": "Ca 92%"}, {"frequency_cm-1": 193, "symmetry": "Ag", "allowed_in": "Raman", "gruneisen_parameter": 1.91, "slope_cm-1_per_GPa": 2.6, "kinetic_energy_and_motion": "Ca 88%"}, {"frequency_cm-1": 204, "symmetry": "Bg", "allowed_in": "Raman", "gruneisen_parameter": 2.08, "slope_cm-1_per_GPa": 3.0, "kinetic_energy_and_motion": "O 45%, Ca 36%, Co 19%"}, {"frequency_cm-1": 206, "symmetry": "Bu", "allowed_in": "infrared", "gruneisen_parameter": 1.41, "slope_cm-1_per_GPa": 2.0, "kinetic_energy_and_motion": "Co 46%, O 37%, Ca 17%"}, {"frequency_cm-1": 206, "symmetry": "Au", "allowed_in": "infrared", "gruneisen_parameter": 1.3, "slope_cm-1_per_GPa": 1.9, "kinetic_energy_and_motion": "Co 51%, O 39%"}, {"frequency_cm-1": 215, "symmetry": "Au", "allowed_in": "infrared", "gruneisen_parameter": 1.1, "slope_cm-1_per_GPa": 1.6, "kinetic_energy_and_motion": "Co 88%"}, {"frequency_cm-1": 221, "symmetry": "Ag", "allowed_in": "Raman", "gruneisen_parameter": 3.13, "slope_cm-1_per_GPa": 4.8, "kinetic_energy_and_motion": "O 54%, Ca 41%"}, {"frequency_cm-1": 225, "symmetry": "Bg", "allowed_in": "Raman", "gruneisen_parameter": 2.75, "slope_cm-1_per_GPa": 4.3, "kinetic_energy_and_motion": "O 87%"}, {"frequency_cm-1": 229, "symmetry": "Bg", "allowed_in": "Raman", "gruneisen_parameter": 1.58, "slope_cm-1_per_GPa": 2.5, "kinetic_energy_and_motion": "Ca 52%, Co 34%"}, {"frequency_cm-1": 239, "symmetry": "Ag", "allowed_in": "Raman", "gruneisen_parameter": 2.69, "slope_cm-1_per_GPa": 4.5, "kinetic_energy_and_motion": "O 63%, Ca 37%"}, {"frequency_cm-1": 244, "symmetry": "Bu", "allowed_in": "infrared", "gruneisen_parameter": 2.62, "slope_cm-1_per_GPa": 4.5, "kinetic_energy_and_motion": "Ca 60%, Co 25%"}, {"frequency_cm-1": 246, "symmetry": "Au", "allowed_in": "infrared", "gruneisen_parameter": 2.28, "slope_cm-1_per_GPa": 3.9, "kinetic_energy_and_motion": "Ca 62%, O 19%, Co 19%"}, {"frequency_cm-1": 251, "symmetry": "Bu", "allowed_in": "infrared", "gruneisen_parameter": 2.39, "slope_cm-1_per_GPa": 4.2, "kinetic_energy_and_motion": "Ca 69%, O 17%"}, {"frequency_cm-1": 253, "symmetry": "Au", "allowed_in": "infrared", "gruneisen_parameter": 1.78, "slope_cm-1_per_GPa": 3.1, "kinetic_energy_and_motion": "Ca 64%, Co 20%, O 16%"}, {"frequency_cm-1": 253, "symmetry": "Bg", "allowed_in": "Raman", "gruneisen_parameter": 1.6, "slope_cm-1_per_GPa": 2.8, "kinetic_energy_and_motion": "Ca 85%"}, {"frequency_cm-1": 264, "symmetry": "Ag", "allowed_in": "Raman", "gruneisen_parameter": 2.29, "slope_cm-1_per_GPa": 4.2, "kinetic_energy_and_motion": "O 55%, Ca 42%"}, {"frequency_cm-1": 277, "symmetry": "Bg", "allowed_in": "Raman", "gruneisen_parameter": 2.62, "slope_cm-1_per_GPa": 5.1, "kinetic_energy_and_motion": "O 66%, Ca 24%; stretches Co–O"}, {"frequency_cm-1": 279, "symmetry": "Au", "allowed_in": "infrared", "gruneisen_parameter": 2.41, "slope_cm-1_per_GPa": 4.7, "kinetic_energy_and_motion": "Ca 79%, O 16%"}, {"frequency_cm-1": 280, "symmetry": "Ag", "allowed_in": "Raman", "gruneisen_parameter": 2.07, "slope_cm-1_per_GPa": 4.1, "kinetic_energy_and_motion": "O 78%, Ca 20%"}, {"frequency_cm-1": 281, "symmetry": "Bu", "allowed_in": "infrared", "gruneisen_parameter": 2.04, "slope_cm-1_per_GPa": 4.0, "kinetic_energy_and_motion": "O 90%"}, {"frequency_cm-1": 301, "symmetry": "Au", "allowed_in": "infrared", "gruneisen_parameter": 1.16, "slope_cm-1_per_GPa": 2.4, "kinetic_energy_and_motion": "Ca 38%, O 35%, Co 27%"}, {"frequency_cm-1": 306, "symmetry": "Bg", "allowed_in": "Raman", "gruneisen_parameter": 1.75, "slope_cm-1_per_GPa": 3.7, "kinetic_energy_and_motion": "O 40%, Ca 36%, Co 25%"}, {"frequency_cm-1": 313, "symmetry": "Bu", "allowed_in": "infrared", "gruneisen_parameter": 1.7, "slope_cm-1_per_GPa": 3.7, "kinetic_energy_and_motion": "Co 52%, O 35%; stretches Co–O"}, {"frequency_cm-1": 323, "symmetry": "Bg", "allowed_in": "Raman", "gruneisen_parameter": 1.17, "slope_cm-1_per_GPa": 2.6, "kinetic_energy_and_motion": "Ca 59%, O 24%, Co 17%"}, {"frequency_cm-1": 324, "symmetry": "Au", "allowed_in": "infrared", "gruneisen_parameter": 1.52, "slope_cm-1_per_GPa": 3.4, "kinetic_energy_and_motion": "O 79%, Co 19%"}, {"frequency_cm-1": 334, "symmetry": "Ag", "allowed_in": "Raman", "gruneisen_parameter": 1.2, "slope_cm-1_per_GPa": 2.8, "kinetic_energy_and_motion": "Ca 50%, O 27%, Co 23%"}, {"frequency_cm-1": 337, "symmetry": "Bu", "allowed_in": "infrared", "gruneisen_parameter": 1.06, "slope_cm-1_per_GPa": 2.5, "kinetic_energy_and_motion": "O 64%, Co 21%"}, {"frequency_cm-1": 352, "symmetry": "Au", "allowed_in": "infrared", "gruneisen_parameter": 1.45, "slope_cm-1_per_GPa": 3.6, "kinetic_energy_and_motion": "O 93%; stretches Co–O"}, {"frequency_cm-1": 397, "symmetry": "Ag", "allowed_in": "Raman", "gruneisen_parameter": 1.32, "slope_cm-1_per_GPa": 3.7, "kinetic_energy_and_motion": "O 96%"}, {"frequency_cm-1": 397, "symmetry": "Bg", "allowed_in": "Raman", "gruneisen_parameter": 1.21, "slope_cm-1_per_GPa": 3.4, "kinetic_energy_and_motion": "O 93%"}, {"frequency_cm-1": 401, "symmetry": "Bu", "allowed_in": "infrared", "gruneisen_parameter": 0.81, "slope_cm-1_per_GPa": 2.3, "kinetic_energy_and_motion": "O 79%, Co 20%"}, {"frequency_cm-1": 403, "symmetry": "Au", "allowed_in": "infrared", "gruneisen_parameter": 0.78, "slope_cm-1_per_GPa": 2.2, "kinetic_energy_and_motion": "O 80%, Co 17%"}, {"frequency_cm-1": 416, "symmetry": "Au", "allowed_in": "infrared", "gruneisen_parameter": 1.22, "slope_cm-1_per_GPa": 3.5, "kinetic_energy_and_motion": "O 96%"}, {"frequency_cm-1": 417, "symmetry": "Bu", "allowed_in": "infrared", "gruneisen_parameter": 1.09, "slope_cm-1_per_GPa": 3.2, "kinetic_energy_and_motion": "O 93%; stretches Co–O"}, {"frequency_cm-1": 430, "symmetry": "Bg", "allowed_in": "Raman", "gruneisen_parameter": 1.21, "slope_cm-1_per_GPa": 3.6, "kinetic_energy_and_motion": "O 94%; stretches Co–O"}, {"frequency_cm-1": 437, "symmetry": "Bu", "allowed_in": "infrared", "gruneisen_parameter": 0.94, "slope_cm-1_per_GPa": 2.9, "kinetic_energy_and_motion": "O 72%, Co 28%; stretches Co–O"}, {"frequency_cm-1": 442, "symmetry": "Ag", "allowed_in": "Raman", "gruneisen_parameter": 1.06, "slope_cm-1_per_GPa": 3.3, "kinetic_energy_and_motion": "O 100%"}, {"frequency_cm-1": 448, "symmetry": "Au", "allowed_in": "infrared", "gruneisen_parameter": 0.89, "slope_cm-1_per_GPa": 2.8, "kinetic_energy_and_motion": "O 80%, Co 19%"}, {"frequency_cm-1": 450, "symmetry": "Bg", "allowed_in": "Raman", "gruneisen_parameter": 1.04, "slope_cm-1_per_GPa": 3.3, "kinetic_energy_and_motion": "O 85%; stretches Co–O"}, {"frequency_cm-1": 452, "symmetry": "Bu", "allowed_in": "infrared", "gruneisen_parameter": 1.0, "slope_cm-1_per_GPa": 3.1, "kinetic_energy_and_motion": "O 78%, Co 21%"}, {"frequency_cm-1": 514, "symmetry": "Ag", "allowed_in": "Raman", "gruneisen_parameter": 1.07, "slope_cm-1_per_GPa": 3.8, "kinetic_energy_and_motion": "O 100%; stretches Co–O"}, {"frequency_cm-1": 537, "symmetry": "Au", "allowed_in": "infrared", "gruneisen_parameter": 1.01, "slope_cm-1_per_GPa": 3.8, "kinetic_energy_and_motion": "O 74%, Co 26%; stretches Co–O"}, {"frequency_cm-1": 540, "symmetry": "Bu", "allowed_in": "infrared", "gruneisen_parameter": 1.34, "slope_cm-1_per_GPa": 5.1, "kinetic_energy_and_motion": "O 69%, Co 30%; stretches Co–O"}, {"frequency_cm-1": 540, "symmetry": "Au", "allowed_in": "infrared", "gruneisen_parameter": 1.21, "slope_cm-1_per_GPa": 4.6, "kinetic_energy_and_motion": "O 70%, Co 30%; stretches Co–O"}, {"frequency_cm-1": 548, "symmetry": "Bg", "allowed_in": "Raman", "gruneisen_parameter": 1.23, "slope_cm-1_per_GPa": 4.7, "kinetic_energy_and_motion": "O 100%; stretches Co–O"}, {"frequency_cm-1": 550, "symmetry": "Ag", "allowed_in": "Raman", "gruneisen_parameter": 1.26, "slope_cm-1_per_GPa": 4.8, "kinetic_energy_and_motion": "O 99%; stretches Co–O"}, {"frequency_cm-1": 553, "symmetry": "Bu", "allowed_in": "infrared", "gruneisen_parameter": 1.26, "slope_cm-1_per_GPa": 4.9, "kinetic_energy_and_motion": "O 66%, Co 34%; stretches Co–O"}, {"frequency_cm-1": 578, "symmetry": "Au", "allowed_in": "infrared", "gruneisen_parameter": 1.18, "slope_cm-1_per_GPa": 4.8, "kinetic_energy_and_motion": "O 85%; stretches Co–O"}, {"frequency_cm-1": 582, "symmetry": "Ag", "allowed_in": "Raman", "gruneisen_parameter": 1.08, "slope_cm-1_per_GPa": 4.4, "kinetic_energy_and_motion": "O 99%; stretches Co–O"}, {"frequency_cm-1": 586, "symmetry": "Bu", "allowed_in": "infrared", "gruneisen_parameter": 1.2, "slope_cm-1_per_GPa": 4.9, "kinetic_energy_and_motion": "O 76%, Co 22%; stretches Co–O"}, {"frequency_cm-1": 586, "symmetry": "Bg", "allowed_in": "Raman", "gruneisen_parameter": 1.1, "slope_cm-1_per_GPa": 4.5, "kinetic_energy_and_motion": "O 99%; stretches Co–O"}, {"frequency_cm-1": 596, "symmetry": "Au", "allowed_in": "infrared", "gruneisen_parameter": 1.15, "slope_cm-1_per_GPa": 4.8, "kinetic_energy_and_motion": "O 78%, Co 21%; stretches Co–O"}, {"frequency_cm-1": 625, "symmetry": "Bg", "allowed_in": "Raman", "gruneisen_parameter": 1.0, "slope_cm-1_per_GPa": 4.4, "kinetic_energy_and_motion": "O 99%; stretches Co–O"}, {"frequency_cm-1": 657, "symmetry": "Ag", "allowed_in": "Raman", "gruneisen_parameter": 0.97, "slope_cm-1_per_GPa": 4.4, "kinetic_energy_and_motion": "O 100%; stretches Co–O"}], "bulk_modulus_GPa": 143, "percent_change_of_axes_for_1_percent_of_volume": {"a": 0.31, "b": 0.34, "c": 0.36}}, "measured": ["Measured on Ca3Co2O6 (R-3c): bulk modulus 154 GPa (powder, 295 K, synchrotron XRD in a diamond anvil cell to 32 GPa)."], "ground_state": {"method": "r²SCAN+U", "program": "dft", "energy_above_hull_meV_per_atom": 30, "magnetic_order": "antiferromagnetic", "kind_of_order_is_decided_in_this_method": false}, "notes_on_the_results": {"notes": ["Its harmonic spectrum, by frozen waves, has a mode of 63i cm⁻¹ at the zone-boundary point q = (1, 0, 0), so the crystal may distort at 0 K, and all of this is for the undistorted structure.", "The remaining notes are on the crystal's structure and ground state.", "The crystal's relaxation began in space group R-3c with 22 atoms in the primitive cell, and didn't keep that symmetry."]}, "run_times": {"this_property": ["r²SCAN+U relaxation in a fixed cell, 7 runs (44 atoms, 72 k-points, spin-polarised): from 1.8 min (2 steps) to 4.0 min (6 steps) on 16 vCPUs (AMD EPYC), summing to 21 min.", "r²SCAN+U finite-difference Γ-point phonons with their ground state, 3 runs (44 atoms, 36 k-points, spin-polarised): 31 to 42 min each on 16 vCPUs (AMD EPYC), summing to 1.9 h.", "Together these used 35 vCPU-hours."]}}